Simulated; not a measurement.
{"title": "Selective deposition: a molecule's loss from a full layer of SiMe₂(NMe₂)₂ [bis(dimethylamino)dimethylsilane] on bare TiN(100), by heat", "notation": "A star marks what is bound to the surface. Where an atom or a bond is called the face's, it may be the layer's.", "scope": "Only a few sorts of loss were searched, and “the by-product” is whatever leaves the layer. The molecule's going back as it came isn't among them. What a scission leaves on the metal wasn't followed further.", "series": [{"series": "Selective deposition: a molecule's loss from a layer of SiMe₂(NMe₂)₂ [bis(dimethylamino)dimethylsilane] on each surface, by heat", "what_changes": "the surface"}, {"series": "Selective deposition: a molecule's loss from a layer of each inhibitor on bare TiN(100), by heat", "what_changes": "the inhibitor"}], "method": {"slab": "The slab was cut from the bulk crystal, with 4 atomic layers. The lowest 2 are held at the bulk's places. Its pattern was then repeated in a wider cell. It carries a layer of SiC₄H₁₂N and C₂H₆N from SiMe₂(NMe₂)₂, held by Si–N and N–Ti bonds (SiMe₂(NMe₂)₂ → SiC₄H₁₂N* + C₂H₆N*), with 2 in the cell, or 1.1 per nm². Learned potentials proposed that packing, and it's full by our own criterion. For each sort of loss up to three molecules were tried, from the half that the potential finds better held (or the nearest pairs, for a disulfide), and the easiest is given. A weaker one may go sooner, and the last ones later. For this record DFT relaxed all but the 80 held atoms of the slab's 214 (Ti₈₀Si₂C₁₂H₃₆N₈₄), in a periodic cell of 13.36 by 13.36 Å at 90° (1.78 nm²) that is 25 Å high.", "dft": "Plane-wave PAW DFT, with a cutoff of 510 eV (around which the plane waves fade out), a 2×2 mesh of k-points shifted from Γ by 0.5 and 0.5 of a step, Gaussian smearing of 0.2 eV and a dipole correction. Structures were converged on r²SCAN+rVV10's own forces, to 0.03 eV/Å unless a doubt says otherwise, by our optimiser, in which a learned potential only chooses the next point. Each energy is then a single point with a search for lower electronic states, magnetic ones included. The values in optB88-vdW, rev-vdW-DF2 and RPBE are such single points on r²SCAN+rVV10's structures, and not those methods' own minima or saddles. RPBE has no dispersion term, so can put a state that dispersion binds, as it does a large adsorbed molecule, far too high.", "search_for_reactions": "The sorts of reaction were chosen by rule, from the molecule's groups and the face's sites. Each was searched with the potential PET-MAD (PET-MAD-S 1.6, learned from r²SCAN without spin), with D3(BJ) added, from many conformers at a few sites of each kind, by climbing from half-made bonds and by driving them. DFT followed the likeliest paths of the likeliest sorts, going by their tops and by how firmly their products are held. A product is its own path's, and a lower one may lie at another site. A saddle has a negative curvature in DFT, and was followed down on both sides. No barrier was searched for between the layer and a path's own start. A lower path, or another reaction altogether, may exist.", "warnings": "The optimiser's points go through the program's interface for dynamics, which can warn of a trajectory's energy whenever the search jumps to an unrelated structure. A real change of electronic state at a given structure shows against its single point, and is then listed as a doubt.", "states": "All of these are r²SCAN+rVV10's, unless a key names another method. An atom's number is its place in the cell, and a bonded neighbour is any atom within about 1.3 times the sum of the covalent radii, which at a saddle can be a mere contact. Energies count from the surface before the step, with any arriving gas far away. An imaginary wavenumber is from DFT's curvature along a direction that the optimiser's model gave, so its size is a lower limit. The dipole is the whole cell's, and is positive where its positive end is on top. Lists of vibrations hold the other atoms still, and so can give a smaller imaginary one. Positions are those of the molecule and the atoms that hold it, with the vacuum along +z."}, "known_errors": ["This method's transition states missed our check against measurements: r²SCAN+rVV10 put 18 of 19, mostly of small molecules on silicon and metals, lower against the gas than experiments do, and was off by 0.38 eV on average (76% of their mean size, or 3.7 decades in a rate at 250 °C), and rev-vdW-DF2 by 0.30 eV (59%). A second check judged r²SCAN+rVV10's mean errors by pass marks that we fixed beforehand. Its measurements are mostly of small molecules, and its desorptions mostly of weakly bound ones, near 200 K. The 55 free-energy barriers to desorption from metals were 22% off, mostly too high, which passes, but is no better than guessing one value for all (rev-vdW-DF2 was 30% off, mostly too low, and misses). Without Au and Ag r²SCAN+rVV10's error is 32%, which would miss. The 31 on bare oxides and graphite were 18% off, which passes (rev-vdW-DF2 was 29% off, and misses). The 20 prefactors of desorption were 1.5 decades off, mostly too high, which only just passes, but is no better than guessing one value for all. The 16 free-energy barriers to a first reaction on metals were 26% off, mostly too low, which misses (rev-vdW-DF2 was 26% off, mostly too low, and misses). The 14 free-energy barriers to a layer's decomposition on metals were 51% off, mostly too high, which misses, and is no better than guessing one value for all (rev-vdW-DF2 was 50% off, and misses). The worst was four times too high, in a perfect layer that left its fragments no free site, and 3 more layers gave no value. The 10 chances that a precursor reacts at a collision were 4.2 decades off, too high in 8, which misses, and is no better than guessing one value for all (rev-vdW-DF2 was 4.0 decades off, too high in 8, and misses). About half of those references are our estimates from the dose that saturates a face, whereas the calculation is for its best site. The 12 chances that H₂ or CH₄ reacts at a collision with a metal were 1.6 decades off, too high in 12, which passes (rev-vdW-DF2 was 1.0 decades off, too high in 10, and passes). The 43 full layers' densities were 27% off, which misses. On metals the outcome was right for 42 of 43 molecules that react on heating, and 18 of 27 that leave whole, which misses. Another 5 of its slowest cases hadn't ended. No rate was checked for a precursor of Mo, Ru or Hf, on a native oxide, or for any precursor on a layer.", "Outside the rates, energies are electronic ones, extrapolated to no smearing, with no zero-point, thermal or entropy terms and no spin–orbit coupling. They hold for this slab and coverage, and the slab's size wasn't varied for this case.", "The layer is one small, perfect patch, and its neighbours' rearranging adds noise to every energy. A molecule beside a gap, a step or an earlier loss may go much sooner. One that has made further bonds to the face or to its neighbours, which this layer leaves out, may go much later.", "These are calculated steps on ideal slabs, and no forecast of whether or where a film grows, even where the methods agree. A rule that we built on such steps called 22 of 50 published cases of selective deposition rightly (44%), where always saying “no selectivity” gets 25."], "doubts": ["Only the scission of one of each molecule's Si–C bonds was searched. Its other bonds may part far sooner.", "Some of these results are doubtful; see the notes after them."], "reactions": [{"sort": "Si–C scission", "equation": "C₄H₁₂NSi* → CH₃* + C₃H₉NSi*", "reacting_bonds": {"where_the_path's_search_began": "with the C brought to a Ti atom bonded to six N, for the first molecule that was tried", "bonds_to_break": ["Si161–C166"], "pairs_that_the_search_drew_together": ["C166–Ti126"], "bonds_free_to_break_or_stay": ["N171–Ti126"]}, "outcome": "One saddle was found on the path.", "values": [{"quantity": "energy of the highest saddle, from the surface before it", "eV": {"r²SCAN+rVV10": 1.71, "optB88-vdW": 1.75, "rev-vdW-DF2": 1.73, "RPBE": 1.9}, "agreement": "The slab's 3 methods with dispersion agree on the sign, and span 0.04 eV, or 2% of r²SCAN+rVV10's value. RPBE, without dispersion, has the same sign as r²SCAN+rVV10."}, {"quantity": "reaction energy with all the products on the surface, from the surface before it", "eV": {"r²SCAN+rVV10": 1.44, "optB88-vdW": 1.44, "rev-vdW-DF2": 1.49, "RPBE": 1.54}, "agreement": "The slab's 3 methods with dispersion agree on the sign, and span 0.05 eV, or 3% of r²SCAN+rVV10's value. RPBE, without dispersion, has the same sign as r²SCAN+rVV10."}], "states": [{"state": "the path's start", "is": "a minimum", "energy_eV": 0.0, "lengths_Å": {"Si161–C166": 1.87, "C166–Ti126": 4.22, "N171–Ti126": 2.35}}, {"state": "the saddle", "is": "a saddle", "energy_eV": 1.71, "lengths_Å": {"Si161–C166": 2.56, "C166–Ti126": 4.06, "N171–Ti126": 2.37}, "imaginary_wavenumber_per_cm": 243, "bonded_neighbours_Å": {"Ti126": "N149 2.02, N106 2.07, N144 2.11, N148 2.13, N143 2.26, N171 2.37", "Si161": "N143 1.77, N171 1.82, C162 1.90, Ti138 2.60", "C166": "H167 1.09, H169 1.09, H168 1.10, Ti125 2.28", "N171": "C170 1.47, C172 1.47, Si161 1.82, Ti126 2.37"}, "bader_charges_e": {"Ti126": 1.87, "Si161": 2.16, "C166": -0.53, "N171": -1.48}, "work_function_eV": 2.61, "dipole_e_Å": -0.09, "other_bonds_since_the_reactants": "Ti125–C166 and Ti138–Si161 formed"}, {"state": "the path's end", "is": "a minimum", "energy_eV": 1.44, "lengths_Å": {"Si161–C166": 3.39, "C166–Ti126": 4.35, "N171–Ti126": 2.36}, "bonded_neighbours_Å": {"Ti126": "N149 2.03, N106 2.08, N144 2.13, N148 2.13, N143 2.24, N171 2.36", "Si161": "N143 1.82, N171 1.82, C162 1.90, Ti138 2.45", "C166": "H167 1.09, H168 1.09, H169 1.10, Ti125 2.20", "N171": "C170 1.47, C172 1.47, Si161 1.82, Ti126 2.36"}, "bader_charges_e": {"Ti126": 1.88, "Si161": 1.9, "C166": -0.43, "N171": -1.48}, "work_function_eV": 2.68, "dipole_e_Å": -0.15, "other_bonds_since_the_reactants": "Ti125–C166 and Ti138–Si161 formed"}], "vibrations_at_its_top": {"method": "r²SCAN+rVV10, harmonic, with imaginary wavenumbers written as negative", "moving_atoms": "CH3Si", "zero_point_energy_less_the_reactants_eV": -0.05, "wavenumbers_per_cm": [3118, 3090, 3006, 1455, 1450, 1160, 649, 580, 521, 508, 407, 354, 279, 245, -209]}, "positions_Å": {"the saddle": "N106 6.68 0.00 10.25; Ti125 4.00 -1.40 12.43; Ti126 6.80 -0.02 12.31; Ti138 5.38 2.77 12.33; N143 4.64 0.65 12.40; N144 7.37 2.02 12.33; N148 6.02 -2.00 12.36; N149 8.71 -0.66 12.41; Si161 4.85 0.97 14.13; C162 3.34 1.49 15.17; C166 3.78 -1.28 14.70; H167 4.24 -0.92 15.62; H168 3.99 -2.36 14.71; H169 2.70 -1.13 14.81; C170 7.35 1.23 15.28; N171 6.45 0.26 14.64; C172 6.67 -1.04 15.30", "the path's end": "N106 6.67 0.00 10.26; Ti125 3.96 -1.44 12.51; Ti126 6.77 -0.02 12.34; Ti138 5.39 2.81 12.30; N143 4.64 0.65 12.53; N144 7.37 2.02 12.32; N148 6.01 -2.01 12.38; N149 8.70 -0.66 12.41; Si161 5.02 1.30 14.19; C162 3.51 1.35 15.34; C166 3.48 -1.68 14.65; H167 3.88 -0.99 15.38; H168 3.82 -2.68 14.93; H169 2.39 -1.64 14.75; C170 7.54 1.16 15.27; N171 6.49 0.33 14.65; C172 6.48 -0.95 15.38"}}], "rates": {"about": "Rates are by transition-state theory, from each named method's energies on r²SCAN+rVV10's structures, with a value for each temperature. The spread is the range of the methods' logarithms. rev-vdW-DF2 and optB88-vdW are close kin, so their agreement shows little. Gases are ideal, with their translation, rigid rotation, symmetry number and spin. Calculated vibrations are r²SCAN+rVV10's harmonic ones, of the whole molecule and of the surface's light atoms that it engages. A small imaginary one counts as real, and any under 50 cm⁻¹ is raised to that. Estimated vibrations come from a rule of ours, which turns a gas's rigid motions into soft vibrations and is fitted to calculated ones, so their prefactors are only typical ones. On 919 calculated states, most of them outside that fit, it misses the free energy's thermal part by 12% on average (about 13-fold in a rate at 280 °C), and by far more with bulky ligands, so it's shifted to match a like calculated state where there is one. “At once” marks a constant over kT/h, about 10¹³ s⁻¹, where this theory fails and no spread is given. A reaction's rate is how fast an unreacted site is converted for good, if that were its only reaction. A product can fall back until its by-product leaves, or until a further step uses it up, which is assumed to take a second. Only the time that a site spends unreacted is counted, so a rate can exceed that step's. Tunnelling, other conformers and a weakly bound molecule's free gliding are left out, so the spread isn't the whole error. These are single steps on an ideal face, and not rates of growth.", "celsius": [150, 250, 350, 450], "reactions": [{"equation": "C₄H₁₂NSi* → CH₃* + C₃H₉NSi*", "note": "By r²SCAN+rVV10 at 150 °C its product mostly falls back, so its rate rests on the assumed further step, and would be higher if that is quicker, as when its parts move apart on the metal or one of them desorbs.", "vibrations": "calculated and estimated", "over_its_transition_state": {"log10_prefactor_per_second_at_250_C": 13.0, "arrhenius_activation_energy_eV_at_250_C": {"r²SCAN+rVV10": 1.69, "rev-vdW-DF2": 1.71, "optB88-vdW": 1.73}, "log10_rate_constant_per_second": {"r²SCAN+rVV10": [-7.1, -3.3, -0.7, 1.2], "rev-vdW-DF2": [-7.4, -3.5, -0.9, 1.1], "optB88-vdW": [-7.6, -3.6, -1.0, 1.0], "spread": [0.5, 0.3, 0.3, 0.2]}}, "log10_reverse_rate_constant_per_second": {"r²SCAN+rVV10": [9.7, 10.4, 10.9, 11.3], "rev-vdW-DF2": [10.1, 10.7, 11.2, 11.5], "optB88-vdW": [9.3, 10.1, 10.7, 11.1], "spread": [0.8, 0.6, 0.5, 0.4]}, "log10_rate_of_first_reaching_its_product_per_site_per_second": {"r²SCAN+rVV10": [-7.1, -3.3, -0.7, 1.2], "rev-vdW-DF2": [-7.4, -3.5, -0.9, 1.1], "optB88-vdW": [-7.6, -3.6, -1.0, 1.0], "spread": [0.5, 0.3, 0.3, 0.2]}, "log10_rate_per_site_per_second": {"r²SCAN+rVV10": [-16.8, -13.7, -11.6, -10.1], "rev-vdW-DF2": [-17.5, -14.2, -12.0, -10.4], "optB88-vdW": [-16.9, -13.8, -11.6, -10.1], "spread": [0.7, 0.5, 0.4, 0.3]}}]}, "notes_on_the_results": {"doubts": ["In C₄H₁₂NSi* → CH₃* + C₃H₉NSi* nothing was followed to the gas. Its products lie where the path ended, which may be far above their lowest places. So the molecule may decompose nearly as fast as it crosses that top."]}, "run_times": ["r²SCAN+rVV10 relaxation, with the learned potential PET-MAD choosing the steps (214 atoms): 304 s on 16 vCPUs (AMD EPYC).", "r²SCAN+rVV10 single point, with a search for lower electronic states, 4 runs (214 atoms): 1,315 to 4,070 s each on 16 vCPUs (Intel Xeon).", "search for the step's paths with the learned potential PET-MAD and D3(BJ) (214 atoms): 4,100 s on 32 vCPUs (AMD EPYC).", "r²SCAN+rVV10 search for saddles and their ends in the DFT code, with the learned potential PET-MAD choosing the steps (214 atoms): 7,028 s on 16 vCPUs (Intel Xeon).", "rev-vdW-DF2 single point, with a search for lower electronic states (214 atoms): 385 s on 16 vCPUs (AMD EPYC).", "optB88-vdW single point, with a search for lower electronic states (214 atoms): 539 s on 16 vCPUs (AMD EPYC).", "RPBE single point, with a search for lower electronic states (214 atoms): 581 s on 16 vCPUs (AMD EPYC).", "rev-vdW-DF2 single points on 2 structures in the DFT code, with a search for lower electronic states (214 atoms): 1,473 s on 16 vCPUs (Intel Xeon).", "optB88-vdW single points on 2 structures in the DFT code, with a search for lower electronic states (214 atoms): 1,632 s on 16 vCPUs (Intel Xeon).", "RPBE single points on 2 structures in the DFT code, with a search for lower electronic states (214 atoms): 1,396 s on 16 vCPUs (Intel Xeon).", "r²SCAN+rVV10 force constants by finite differences in the DFT code, 2 runs (214 atoms): 1,561 to 2,981 s each on 16 vCPUs (AMD EPYC, Intel Xeon)."]}